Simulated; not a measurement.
{"material": "amorphous In₂O₃", "defect": "O vacancy", "method": "These results are calculated by density functional theory, in the hybrid HSE06 unless a key names another functional. The film is modelled by 6 periodic cells, with no surface, which were chosen from 8 for a low energy and a wide gap. First the learned potential PET-MAD-S 1.6 quenched them from the melt at about 60 K/ps, with springs to keep hot anions from pairing. r²SCAN then aged each by keeping whichever of over 100 local disturbances lowered it, and r²SCAN+rVV10 relaxed it to zero stress. Plain r²SCAN then relaxed its atoms once more. Each site is a random O atom of a cell. The film only relaxes about the defect, and isn't melted or annealed with it. The search can move the defect by a bond or more, and to another place at each charge. Our plane-wave PAW DFT code relaxed each charge at fixed volume and spin, first in r²SCAN (500 eV) from distorted starts and from the neighbouring charges' structures, and then in HSE06 (450 eV) from the best of those, at the k-point (¼, ¼, ¼), with Γ too for the band edges. Spin–orbit coupling and zero-point motion are left out. Charged cells have Kumagai and Oba's correction, and vertical levels that of Gake et al., both in our own code, with the film's dielectric constants from perturbation theory in r²SCAN, at Γ in one to three of its cells.", "known_error": "In our tests, mostly on vacancies, H and main-group guests in oxides and nitrides, a site's thermodynamic level in HSE06 moved by 0.05 eV in VASP at the same structures (root mean square), by 0.2 in a cell four times as large, and by 0.2 with 60% more starts, which moved a mean of six sites by 0.1. Most hardly moved, and a few by 1 eV or more. Those starts moved HSE06's vertical levels by 0.4 eV, and formation energies in both HSE06 and r²SCAN by 0.2, apart from two sites in Si₃N₄. Where we compared them, HSE06's gaps of such cells lay from about 1.5 eV under measured ones (SiO₂ and AlN) to about 1 over (Nb₂O₅), so whether a level near an edge is in a real film's gap isn't settled.", "check_against_measurements": "In HSE06, eleven vertical levels in amorphous oxides were 0.9 eV from measured absorption, photoemission and detrapping energies (root mean square), which misses our bar of 0.6, though an absorption also has the attraction that these leave out. The error in a change was 1.2 eV, against 2.1 for predicting none. HSE06's thermodynamic levels in two silicate glasses failed against redox potentials in melts: under 80% of pairs were in order, and changes were worse than predicting none. A melt compensates each charge and these cells don't, and the errors follow the defect's charge, by about 1 eV for each unit.", "definitions": "A level is the Fermi level at which two relaxed charges are equal in energy, whatever barrier lies between them. A vertical level keeps the atoms of its first charge, and has no attraction between electron and hole. Each method's edges are its own highest filled and lowest empty levels of the same cell with nothing added. They can be tail states, and they and the film's own traps can lie on the miscoordinated atoms that a fast quench leaves. U is the level at which a charge gains an electron less that at which it loses one. It is given only at sites where every carrier is on or beside the defect, so its mean needn't be the difference of the mean levels. A carrier counts as spread if under about half of it lies in a sphere of 15 atoms' volume. So small a cell can't hold a shallow, hydrogen-like state. A state with no unpaired electron is spin-restricted. Each method has its own state of each charge, which is the lowest that it found, except that one with a spread carrier has to be 0.7 eV lower to count, and one with a carrier trapped elsewhere 0.5 eV. Charges that weren't tried can be lower, as the film itself can trap further carriers. A bond is any contact within 0.45 Å of the covalent radii's sum that no third atom bridges at over 80°. Formation energies have the Fermi level at the method's own valence edge, and exchange atoms with O₂ molecules. They leave out what the glass itself gained, where undoing the defect shows a gain. That as first relaxed is of the vacancy where it was made, with no search. An atom's spin or share is that in its Voronoi cell.", "charges_tried": ["+2", "+1", "0", "−1", "−2"], "site": "2 of 6", "place_angstrom": [5.55, 4.65, 2.72], "bonds_of_the_O_that_was_there_in_r2scan": "In at 2.06, In at 2.07, In at 2.25 Å", "the_host_cells_atoms_by_number_of_bonds_in_r2scan": {"In": {"5": 19, "6": 22, "7": 1}, "O": {"3": 18, "4": 45}}, "structure_before_relaxing_made_from_the_r2scan_host": {"lattice_angstrom": [[11.011, 0.068, -0.165], [0.068, 11.144, -0.133], [-0.165, -0.133, 11.095]], "positions_angstrom": {"In1": [7.03, -0.02, 6.07], "In2": [4.35, 1.04, 2.38], "In3": [1.5, 3.74, 6.11], "In4": [4.07, 0.59, 5.66], "In5": [9.76, 1.9, 5.85], "In6": [2.06, 3.99, 1.46], "In7": [8.96, 6.76, 9.19], "In8": [4.43, 3.68, 4.16], "In9": [1.28, 1.37, 3.25], "In10": [10.32, 9.56, 10.02], "In11": [4.22, 0.92, 9.65], "In12": [7.34, 2.62, 3.41], "In13": [8.69, 1.76, 9.04], "In14": [-0.02, 4.13, 9.11], "In15": [7.25, 8.34, 1.1], "In16": [4.7, 8.83, 3.57], "In17": [3.18, 4.11, 9.5], "In18": [10.09, 4.4, 3.82], "In19": [7.63, 0.73, 0.72], "In20": [4.25, 5.98, 6.35], "In21": [1.49, 9.85, 4.96], "In22": [9.9, 9.94, 6.85], "In23": [6.92, 6.03, 3.45], "In24": [5.56, 6.45, 9.33], "In25": [1.92, 6.56, 4.07], "In26": [0.68, 6.75, 7.15], "In27": [6.13, 3.58, 0.26], "In28": [6.62, 7.95, 6.31], "In29": [1.81, 6.92, 10.54], "In30": [9.26, 10.92, 3.19], "In31": [5.74, 3.12, 7.5], "In32": [9.79, 3.22, 0.81], "In33": [9.64, 7.81, 4.27], "In34": [10.13, 6.5, 1.19], "In35": [7.06, 9.64, 9.37], "In36": [8.12, 4.97, 6.66], "In37": [1.24, 9.05, 1.87], "In38": [1.43, 0.95, 7.62], "In39": [1.14, 0.89, 10.77], "In40": [4.53, 5.98, 1.22], "In41": [3.15, 8.77, 7.74], "In42": [4.33, 9.76, 0.11], "O43": [5.11, 10.19, 2.05], "O44": [9.52, 5.24, 10.54], "O45": [8.65, 11.01, 9.92], "O46": [2.85, 0.16, 3.95], "O47": [2.54, 7.28, 6.13], "O48": [4.61, 4.86, 8.09], "O49": [2.59, 8.57, 3.64], "O50": [8.52, 7.2, 2.42], "O51": [8.08, 10.14, 1.71], "O52": [0.18, 7.49, 3.02], "O53": [2.35, 1.99, 9.32], "O54": [7.79, 3.33, 7.94], "O55": [5.53, 1.05, 7.16], "O56": [5.88, -0.08, 10.57], "O57": [8.72, 9.61, 4.87], "O58": [3.71, 6.19, 10.29], "O59": [3.35, 0.65, 0.51], "O60": [6.16, 1.99, 1.69], "O61": [5.39, 7.1, 4.83], "O62": [9.91, 8.45, 8.28], "O63": [7.83, 2.53, 10.87], "O64": [9.98, 5.62, 7.68], "O65": [8.27, 4.38, 2.69], "O66": [6.4, 5.63, 0.02], "O67": [8.12, 6.62, 5.2], "O68": [0.27, 2.66, 4.56], "O69": [1.69, 4.87, 7.91], "O70": [3.0, 2.7, 2.93], "O71": [0.55, 10.55, 0.57], "O72": [0.06, 2.7, 7.42], "O73": [5.48, 9.96, 5.2], "O74": [7.41, 9.51, 7.35], "O75": [1.59, 7.82, 8.71], "O76": [5.72, 7.46, 2.23], "O77": [2.99, 4.85, 5.04], "O78": [5.36, 1.8, 4.26], "O79": [8.74, 3.63, 5.21], "O80": [0.32, 10.54, 3.27], "O81": [2.81, 2.13, 6.41], "O82": [2.68, 5.85, 2.25], "O83": [4.92, 7.66, 7.63], "O84": [0.08, 0.13, 6.09], "O85": [0.31, 5.56, 5.18], "O86": [8.73, 0.65, 7.25], "O87": [5.87, 4.4, 5.75], "O88": [5.76, 8.32, 10.48], "O89": [10.94, 4.69, 1.92], "O90": [8.12, 1.07, 4.62], "O91": [10.43, 2.46, 10.0], "O92": [9.04, 1.66, 2.17], "O93": [0.21, 7.83, 0.25], "O94": [3.97, 3.93, 0.47], "O95": [3.68, 10.12, 9.2], "O96": [0.08, 8.41, 5.86], "O97": [0.82, 2.22, 1.38], "O98": [8.41, 8.28, 10.51], "O99": [1.36, 4.76, 10.62], "O100": [7.26, 6.47, 7.96], "O101": [0.39, 10.95, 8.88], "O102": [2.91, 8.42, 0.78], "O103": [5.14, 2.74, 9.5], "O104": [2.72, 10.44, 6.56]}}, "gap_in_hse06_ev": 2.09, "gap_in_r2scan_ev": 1.08, "levels": [{"charges": "+2/+1", "above_valence_edge_in_hse06_ev": null, "below_conduction_edge_in_hse06_ev": null, "notes_on_hse06": ["Here there is no value, as a carrier is spread over the cell at charge +1."]}, {"charges": "+1/0", "above_valence_edge_in_hse06_ev": null, "below_conduction_edge_in_hse06_ev": null, "notes_on_hse06": ["Here there is no value, as a carrier is spread over the cell at charge +1."]}, {"charges": "0/−1", "above_valence_edge_in_hse06_ev": null, "below_conduction_edge_in_hse06_ev": null, "notes_on_hse06": ["Here there is no value, as a carrier is spread over the cell at charge −1."]}, {"charges": "−1/−2", "above_valence_edge_in_hse06_ev": null, "below_conduction_edge_in_hse06_ev": null, "notes_on_hse06": ["Here there is no value, as a carrier is spread over the cell at charge −1 and −2."]}, {"charges": "+2/0", "above_valence_edge_in_hse06_ev": 2.66, "below_conduction_edge_in_hse06_ev": -0.57, "above_valence_edge_in_r2scan_ev": 1.84, "notes_on_hse06": ["Here it lies above the conduction edge, so charge 0 is at best metastable."]}], "vertical_levels": [{"from_charge": "0", "to_charge": "+1", "above_valence_edge_in_hse06_ev": 1.08, "below_conduction_edge_in_hse06_ev": 1.01}], "neutral_formation_energy_as_first_relaxed_in_hse06_ev": 2.88, "neutral_formation_energy_as_first_relaxed_in_r2scan_ev": 3.17, "states_in_hse06": [{"charge": "+2", "unpaired_electrons": 0, "lowest_of_the_charges_tried_at_fermi_levels": "throughout the gap", "formation_energy_in_hse06_ev": -2.44, "formation_energy_in_r2scan_ev": -0.51, "correction_included_in_hse06_ev": 0.32, "O_atoms_that_moved_over_1.2_angstrom_and_may_have_moved_the_defect": 1, "unpaired_electrons_tried_in_either_method": [0], "starts": {"HSE06": 1, "r²SCAN": 8}, "largest_force_ev_per_angstrom": 0.043, "relaxed_positions_of_atoms_that_moved_over_0.15_angstrom": {"In6": [2.23, 3.96, 1.42], "In7": [8.98, 6.85, 9.03], "In18": [10.3, 4.36, 3.83], "In22": [9.8, 9.9, 6.72], "In23": [6.78, 6.21, 3.57], "In32": [9.89, 3.03, 0.74], "In34": [10.03, 6.58, 1.04], "In39": [1.3, 0.9, 10.78], "In40": [4.43, 6.23, 1.03], "O44": [9.62, 5.39, 10.32], "O54": [7.89, 3.27, 7.74], "O58": [3.66, 6.23, 10.12], "O62": [9.84, 8.62, 8.31], "O64": [9.97, 5.67, 7.53], "O65": [6.21, 4.35, 2.95], "O79": [8.67, 3.72, 4.86], "O82": [2.81, 5.74, 2.35], "O85": [0.46, 5.48, 5.16], "O89": [10.35, 4.69, 1.87], "O94": [4.09, 4.09, 0.49], "O101": [0.51, 11.02, 8.98], "O102": [2.99, 8.29, 0.77]}}, {"charge": "+1", "unpaired_electrons": 1, "carriers": "some spread over the cell", "O_atoms_that_moved_over_1.2_angstrom_and_may_have_moved_the_defect": 1, "atoms_with_most_spin": [{"atom": "In18", "spin": 0.04, "from_where_the_vacancy_was_made_angstrom": 4.9, "bonds": "O at 2.00, O at 2.04, O at 2.04, O at 2.08 Å"}], "other_minima": [{"uncorrected_energy_over_this_in_hse06_ev": 0.92, "unpaired_electrons": 1, "carriers": "on or beside the defect"}], "unpaired_electrons_tried_in_either_method": [1], "starts": {"HSE06": 6, "r²SCAN": 20}, "largest_force_ev_per_angstrom": 0.017, "relaxed_positions_of_atoms_that_moved_over_0.15_angstrom": {"In7": [8.99, 6.85, 9.04], "In18": [10.29, 4.39, 3.83], "In22": [9.81, 9.9, 6.73], "In23": [6.79, 6.2, 3.58], "In32": [9.9, 3.01, 0.75], "In34": [10.07, 6.55, 1.05], "In39": [1.3, 0.88, 10.78], "In40": [4.44, 6.22, 1.05], "O44": [9.61, 5.37, 10.34], "O50": [8.46, 7.05, 2.39], "O54": [7.89, 3.26, 7.75], "O58": [3.67, 6.23, 10.14], "O62": [9.86, 8.6, 8.3], "O65": [6.2, 4.35, 2.94], "O79": [8.67, 3.71, 4.86], "O82": [2.82, 5.74, 2.36], "O85": [0.46, 5.5, 5.18], "O89": [10.52, 4.66, 1.86], "O94": [4.07, 4.07, 0.5], "O101": [0.51, 11.01, 8.98]}}, {"charge": "0", "unpaired_electrons": 0, "carriers": "on or beside the defect", "formation_energy_in_hse06_ev": 2.88, "formation_energy_in_r2scan_ev": 3.17, "shortest_new_or_shortened_unbridged_contacts_between_the_films_cations": ["In8–In23 at 3.00 Å"], "other_minima": [{"uncorrected_energy_over_this_in_hse06_ev": -0.3, "unpaired_electrons": 0, "carriers": "some spread over the cell"}, {"uncorrected_energy_over_this_in_hse06_ev": 0.55, "unpaired_electrons": 2, "carriers": "some away from the defect"}], "unpaired_electrons_tried_in_either_method": [0, 2], "starts": {"HSE06": 3, "r²SCAN": 30}, "largest_force_ev_per_angstrom": 0.013, "relaxed_positions_of_atoms_that_moved_over_0.15_angstrom": {"In8": [4.5, 3.98, 3.71], "In23": [6.76, 5.94, 3.55], "In40": [4.41, 6.21, 1.08], "O58": [3.66, 6.24, 10.15], "O62": [9.83, 8.59, 8.33], "O65": [8.08, 4.38, 2.82], "O73": [5.42, 10.16, 5.12], "O78": [5.28, 1.99, 4.24], "O87": [6.08, 4.59, 5.92], "O94": [4.02, 4.08, 0.52], "O101": [0.47, 11.01, 8.99]}}, {"charge": "−1", "unpaired_electrons": 1, "carriers": "some spread over the cell", "shortest_new_or_shortened_unbridged_contacts_between_the_films_cations": ["In8–In23 at 2.98 Å"], "atoms_with_most_spin": [{"atom": "In8", "spin": 0.04, "from_where_the_vacancy_was_made_angstrom": 1.6, "bonds": "O at 2.10, O at 2.14, O at 2.21, In at 2.98 Å"}], "unpaired_electrons_tried_in_either_method": [1], "starts": {"HSE06": 3, "r²SCAN": 17}, "largest_force_ev_per_angstrom": 0.022, "relaxed_positions_of_atoms_that_moved_over_0.15_angstrom": {"In8": [4.51, 3.99, 3.7], "In23": [6.75, 5.93, 3.54], "In40": [4.41, 6.22, 1.07], "O58": [3.66, 6.24, 10.15], "O62": [9.84, 8.58, 8.33], "O65": [8.09, 4.37, 2.79], "O73": [5.41, 10.17, 5.11], "O78": [5.29, 2.0, 4.24], "O87": [6.08, 4.59, 5.92], "O94": [4.02, 4.09, 0.52]}}, {"charge": "−2", "unpaired_electrons": 0, "carriers": "some spread over the cell", "shortest_new_or_shortened_unbridged_contacts_between_the_films_cations": ["In8–In23 at 2.95 Å"], "unpaired_electrons_tried_in_either_method": [0], "starts": {"HSE06": 1, "r²SCAN": 17}, "largest_force_ev_per_angstrom": 0.018, "relaxed_positions_of_atoms_that_moved_over_0.15_angstrom": {"In8": [4.52, 4.0, 3.67], "In23": [6.76, 5.92, 3.52], "In28": [6.73, 7.86, 6.38], "In29": [1.75, 6.96, 10.41], "In40": [4.4, 6.23, 1.07], "O58": [3.65, 6.24, 10.14], "O65": [8.11, 4.36, 2.78], "O73": [5.41, 10.18, 5.11], "O78": [5.29, 2.0, 4.24], "O87": [6.09, 4.59, 5.94], "O94": [4.02, 4.09, 0.52]}}]}